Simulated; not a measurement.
{"formula": "MgSnAs2", "space_group": "I-42d", "property": "point defect", "of": {"defect": "Al on Sn's site"}, "method": {"name": "HSE06 supercell at one k-point, with the atoms held where r²SCAN+rVV10 left them after a search in PBEsol, and corrected for its size", "program": "VASP 6.6.1, with our DFT code for the band gap and the permittivities, and pydefect 0.10.1 for the correction", "known_error": "Only two deep acceptors' levels were checked, which were 0.06 and 0.13 eV deeper than measured."}, "notes": ["Charges from +1 to −1 were calculated, in a supercell of 48 atoms whose images lie 11.3 Å apart. There, at one mean-value k-point, away from Γ, VASP relaxed six defect structures with PBEsol, and then, with r²SCAN+rVV10, the best at each charge that the defect held. A relaxation stops, often at its first step in the second functional, once it is predicted to gain under 4 meV more in the first or 8 meV in the second, and that gain is counted. One that runs out of steps may have up to 50 meV left. The size correction (after Kumagai and Oba) uses a static permittivity of 11.7 to 12.5 by axis.", "Only the nearest neighbours are listed, so longer bonds may be left out.", "A shallow level's depth isn't the hybrid's own, since the model takes its mass and permittivity from the study in r²SCAN."], "caution": "Some of these results are doubtful; see the notes after them.", "structure": {"cell": {"a": 6.072, "c": 11.871}, "sites": [["Mg", "4a", 0, 0, 0], ["Sn", "4b", 0, 0, 0.5], ["As", "8d", 0.2499, 0.25, 0.125]], "relaxed_in": "r²SCAN+rVV10", "starting_structure": "a calculated one from the Materials Project"}, "values": {"host_band_gap_eV": 1.3, "stable_charges": [0, -1], "transition_levels": [{"charges": "0/-1", "above_valence_band_eV": 0.03, "below_conduction_band_eV": 1.27, "kind": "shallow acceptor"}]}, "ground_state": {"method": "r²SCAN+rVV10", "program": "our DFT code", "energy_above_hull_meV_per_atom": 0, "magnetic_order": "none"}, "notes_on_the_results": {"notes": ["VASP then ran HSE06 on two of the defect's structures and on the perfect cell, with the atoms held. Those are the states that were stable in r²SCAN or might become so, and the hybrid hasn't tested any other charge. The valence-band top is the perfect cell's highest level, moved by r²SCAN's step from its k-point to the true top, and the gap of 1.3 eV is HSE06's by our DFT code. These values leave out spin–orbit coupling, which narrows the ground state's gap by 0.07 eV.", "As the Fermi level rises through the gap, the defect's charge goes from 0 to −1. (0/−1) is shallow: no deeper state of its hole was found, and a hydrogen-like model with a calculated band mass of 0.33 free-electron masses binds it by roughly 0.031 eV. No positive state was found to be stable in the gap.", "Counting from the valence-band top, the study from r²SCAN+rVV10's energies, in the same gap, has (0/−1) shallow, about 0.031 eV from the valence-band top by a hydrogen-like model.", "At a charge of −1, it has 4 As at 2.46 Å, where Sn had 4 As at 2.61 Å.", "In HSE06 some of the charge is in a band at a charge of 0, so that state is left out.", "These further numbers aren't settled. A state at a charge of 0 isn't counted, since some of the charge is in a band. If it is counted, then by HSE06's own states, at 0 and −1, (0/−1) lies 0.10 eV above the valence-band top. The energy of so spread a hole depends on the cell. At its one k-point, the perfect crystal's highest filled level lies 0.20 eV below the valence-band top, and the hole gains up to 0.10 eV by exchange with itself.", "The remaining notes are on the crystal's structure and ground state.", "At its size, the gap in r²SCAN+rVV10 is typically 20 to 40% too narrow, by our tests, and can be under half the real one."]}, "run_times": {"this_property": ["Our DFT code, r²SCAN single point, 2 runs (8 atoms): 5 s (75 k-points) and 12 s (200 k-points) on 4 vCPUs.", "Our DFT code, r²SCAN single point with band energies, 3 runs (8 atoms): from 8 s (5×5×5 k-mesh, bands at 4 k-points) to 23 s (75 k-points, bands at 49 k-points) on 4 vCPUs, summing to 48 s.", "Our DFT code, HSE06 single point with band energies (8 atoms, 75 k-points, bands at 2 k-points): 52 s on 16 vCPUs (AMD EPYC).", "Our DFT code, r²SCAN DFPT Γ-point phonons, permittivity and Born charges with their ground state (8 atoms, 5×5×5 k-mesh, 9×9×9 k-mesh for the density and further k-points of its own for the field's response): 73 s on 16 vCPUs (AMD EPYC).", "pydefect, finite-size charge corrections, 6 runs: 2 to 3 s each on 4 vCPUs (AMD EPYC), summing to 15 s.", "Its runs, timed or not, include those on the perfect crystal, and the semilocal search for the defect's structures."]}}